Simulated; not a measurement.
{"formula": "CoPt9Al2", "space_group": "P4/mmm", "property": "electric field gradients and quadrupole couplings", "method": {"name": "r²SCAN", "program": "dft", "known_error": "These runs use the DFT code's usual PAW data, as the ground state did."}, "notes": ["The gradients are for atoms at rest. Vzz is the tensor's principal value of largest size. A coupling is the size of eQVzz/h, for the isotope's tabulated quadrupole moment Q (Stone, IAEA, INDC(NDS)-0833, 2021). A site's number counts its element's sites in the structure's order.", "Spin–orbit coupling is left out, which can move the gradients at and beside Pt. In our tests it moved some heavy elements' by next to nothing, and Bi's in Bi₂Se₃ by over half.", "The gradients are those of the magnetic state, whose order, uneven filling of the orbitals or slight distortion can give a site a gradient or an asymmetry that the structure's symmetry forbids. Where it makes a site's atoms differ, the largest is given. An NQR line leaves out the hyperfine field of that order, which would split it.", "The remaining notes are on the crystal's structure and ground state.", "r²SCAN puts the magnetic metals Cr, Fe and Co too low in energy beside many of their compounds, so one that has been made can seem unstable, most of all where that element is among its competing phases.", "r²SCAN can give a metal moments that are too large, or that the real one lacks, and can choose the wrong order."], "caution": "Some of these results are doubtful; see the notes after them.", "structure": {"cell": {"a": 3.881, "c": 11.672}, "sites": [["Co", "1a", 0, 0, 0], ["Pt", "1c", 0.5, 0.5, 0], ["Pt", "2e", 0, 0.5, 0.5], ["Pt", "2h", 0.5, 0.5, 0.3334], ["Pt", "4i", 0, 0.5, 0.166], ["Al", "2g", 0, 0, 0.3324]], "relaxed_in": "r²SCAN", "starting_structure": "a calculated one from the Alexandria database"}, "values": {"sites": {"Co": {"Vzz_1e21_V_per_m2": -3.2, "asymmetry": 0.0, "isotope": "59Co", "quadrupole_coupling_size_MHz": 32.5, "highest_NQR_line_MHz": 6.96}, "Pt1": {"Vzz_1e21_V_per_m2": -6.77, "asymmetry": 0.0, "Vzz_axis": "along c"}, "Pt2": {"Vzz_1e21_V_per_m2": -11.9, "asymmetry": 0.17, "Vzz_axis": "at right angles to c"}, "Pt3": {"Vzz_1e21_V_per_m2": -10.5, "asymmetry": 0.0, "Vzz_axis": "along c"}, "Pt4": {"Vzz_1e21_V_per_m2": -7.44, "asymmetry": 0.32, "Vzz_axis": "at right angles to c"}, "Al": {"Vzz_1e21_V_per_m2": -0.04}}}, "ground_state": {"method": "r²SCAN", "program": "dft", "energy_above_hull_meV_per_atom": 18, "magnetic_order": "ferromagnetic"}, "notes_on_the_results": {"notes": ["By Löwdin's projections in the DFT code, Pt2's d orbitals hold 8.96 electrons, and dxy + dx²−y² − (dxz + dyz)/2 − dz² is +0.06, with z along the axis of Vzz; Pt3's d orbitals hold 8.97 electrons, and dxy + dx²−y² − (dxz + dyz)/2 − dz² is +0.05, with z along the axis of Vzz; Pt4's d orbitals hold 8.97 electrons, and dxy + dx²−y² − (dxz + dyz)/2 − dz² is +0.07, with z along the axis of Vzz. These counts move charge from anions to cations, so they compare only between sites with like neighbours, and to about 0.03 electron. A positive imbalance makes Vzz more positive, but uneven p orbitals, which aren't counted, often outweigh it.", "The gradient at Pt1, Pt2, Pt3 and Pt4 is what is left of large parts that cancel.", "At Co and Al, a coarser mesh of k-points may change the gradient by up to a quarter, or by 0.04 × 10²¹ V/m² where it is small.", "We haven't compared a gradient at Pt1, Pt2, Pt3 and Pt4 with measurement, so the known error doesn't cover it.", "At Al the asymmetry comes out as 0.00, and 27Al's coupling and highest NQR line as 0.133 and 0.04 MHz. Only Vzz is given as a value, and it shows only that the gradient is near zero, since in a metal so small a one may be mostly the k-mesh's noise."]}, "run_times": {"this_property": ["r²SCAN single point with electric field gradients (12 atoms, 1,024 k-points, spin-polarised): 2.9 min on 4 vCPUs (Intel Xeon).", "r²SCAN single point with electric field gradients on a coarser k-mesh as a check (12 atoms, 486 k-points, spin-polarised): 2.2 min on 4 vCPUs (Intel Xeon).", "r²SCAN single point (12 atoms, 648 k-points, spin-polarised): 39 s on 16 vCPUs (AMD EPYC).", "Together these used 31 vCPU-minutes."]}}